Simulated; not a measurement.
{"formula": "KCdSb", "space_group": "P4/nmm", "property": "point defect", "of": {"defect": "Ba on K's site"}, "method": {"name": "HSE06 supercell at one k-point, with the atoms held where r²SCAN+rVV10 left them after a search in PBEsol, and corrected for its size", "program": "VASP 6.6.1, with our DFT code for the band gap and the permittivities, and pydefect 0.10.1 for the correction", "known_error": "Twenty donors' levels were 0.13 eV from measured ones on average, but the eight deeper than 0.1 eV were 0.3 off and the worst 1.2; those tests had no host whose gap r²SCAN closes."}, "notes": ["A shallow level's depth isn't the hybrid's own, since the model takes its mass and permittivity from the study in r²SCAN.", "The remaining notes are on the crystal's structure and ground state.", "A real form can lie above another if it is made at high pressure or temperature. DFT can also misrank two forms, as r²SCAN puts rutile above anatase, and hcp Co above bcc."], "caution": "Some of these results are doubtful; see the notes after them.", "structure": {"origin_choice": 2, "cell": {"a": 4.786, "c": 8.218}, "sites": [["K", "2c", 0.25, 0.25, 0.3431], ["Cd", "2a", 0.75, 0.25, 0], ["Sb", "2c", 0.25, 0.25, 0.7877]], "relaxed_in": "r²SCAN+rVV10", "starting_structure": "a calculated one from the Materials Project"}, "values": {"host_band_gap_eV": 0.37, "stable_charges": [1, 0], "further_charges_may_be_stable": true, "transition_levels": [{"charges": "+1/0", "above_valence_band_eV": 0.36, "below_conduction_band_eV": 0.01, "kind": "shallow donor"}]}, "ground_state": {"method": "r²SCAN+rVV10", "program": "our DFT code", "energy_above_hull_meV_per_atom": 6, "magnetic_order": "none"}, "notes_on_the_results": {"notes": ["Charges from +1 to −1 were calculated, in a supercell of 48 atoms whose images lie 12.6 Å apart. There, at one mean-value k-point, away from Γ, VASP relaxed ten defect structures with PBEsol, and then, with r²SCAN+rVV10, the best at each charge that the defect held. A relaxation stops, often at its first step in the second functional, once it is predicted to gain under 4 meV more in the first or 8 meV in the second, and that gain is counted. One that runs out of steps may have up to 50 meV left. The size correction (after Kumagai and Oba) uses a static permittivity of 9.7 to 19.0 by axis, from our DFT code's perturbation theory with r²SCAN. That functional gives this crystal a direct gap of only 0.08 eV, so the permittivity is a rough one, from a coarse k-mesh that avoids the points of high symmetry.", "VASP then ran HSE06 on two of the defect's structures and on the perfect cell, with the atoms held. Those are the states that were stable in r²SCAN or might become so, and the hybrid hasn't tested any other charge. The valence-band top is the perfect cell's highest level, moved by r²SCAN's step from its k-point to the true top, and the gap of 0.4 eV is HSE06's by our DFT code. Spin–orbit coupling is left out, and may narrow that gap by up to a few tenths of an eV.", "As the Fermi level rises through the gap, the defect's charge goes from +1 to 0. (+1/0) is shallow: no deeper state of its electron was found, and a hydrogen-like model with a calculated band mass of 0.19 free-electron masses binds it by roughly 0.011 eV. No negative state was found to be stable in the gap.", "Counting from the valence-band top, the study from r²SCAN+rVV10's energies, in the same gap, has (+1/0) shallow, about 0.011 eV from the conduction-band bottom by a hydrogen-like model.", "At a charge of +1, it has 5 Sb at 3.50 to 3.65 Å, 4 Cd at 3.68 Å and 4 K at 4.35 Å, where K had 5 Sb at 3.55 to 3.65 Å, 4 Cd at 3.70 Å and 4 K at 4.26 Å.", "In HSE06 some of the charge is in a band at a charge of 0, so that state is left out.", "At a charge of −1 the extra electrons spread widely from each of the search's usual starting structures that settled in PBEsol, whose conduction band lies too low. So four distorted starting structures were relaxed again at a k-point where that band lies 0.09 eV higher. None gave a settled structure with those electrons localised in the gap. A DX centre isn't ruled out.", "These further numbers aren't settled. A state at a charge of 0 isn't counted, since some of the charge is in a band. If it is counted, then by HSE06's own states, at +1 and 0, (+1/0) lies 0.86 eV inside the conduction band. The energy of so spread an electron depends on the cell. At its one k-point, the perfect crystal's lowest empty level lies 1.13 eV above the conduction-band bottom, and the electron gains up to 0.09 eV by exchange with itself.", "With so narrow a gap in r²SCAN the bands are far from parabolic, so the band mass is rough, and so is a shallow level's depth. Only the nearest neighbours are listed, so longer bonds may be left out.", "In r²SCAN+rVV10 the crystal's bands meet or nearly do, so its step to the valence-band top is rough.", "The remaining notes are on the crystal's structure and ground state.", "The crystal lies 6 meV per atom above another structure of this formula, one built by analogy with a form of NaCdSb, in space group Pnma.", "In r²SCAN+rVV10, a gap as narrow as this crystal's is often half the real one, or less."]}, "run_times": {"this_property": ["Our DFT code, r²SCAN single point, 2 runs (6 atoms): 9 s (75 k-points) and 17 s (486 k-points) on 4 vCPUs.", "Our DFT code, r²SCAN single point with band energies, 4 runs (6 atoms, 256 k-points): from 11 s (bands at 4 k-points) to 20 s (bands at 126 k-points) on 4 vCPUs (AMD EPYC), summing to 58 s.", "Our DFT code, HSE06 single point with band energies, 6 runs (6 atoms, 72 k-points): from 50 s (bands at 3 k-points) to 77 s (bands at 6 k-points) on 16 vCPUs (AMD EPYC), summing to 6.1 min.", "Our DFT code, r²SCAN single point with band energies (6 atoms, 108 k-points, bands at 4 k-points): 6 s on 4 vCPUs (AMD EPYC).", "Our DFT code, r²SCAN DFPT permittivity and Born charges with their ground state (6 atoms, 75 k-points): 4.0 min on 4 vCPUs (AMD EPYC).", "Our DFT code, r²SCAN DFPT Γ-point phonons with their ground state (6 atoms, 75 k-points): 8.1 min on 4 vCPUs (AMD EPYC).", "pydefect, finite-size charge corrections, 10 runs: 2 s each on 4 vCPUs, summing to 20 s.", "Its runs, timed or not, include those on the perfect crystal, and the semilocal search for the defect's structures."]}}